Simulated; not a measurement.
{"formula": "Nb2Ni3Cu", "space_group": "P6_3/mmc", "property": "optical response and colour of a metal", "method": {"name": "r²SCAN", "program": "dft", "known_error": "In our tests on 21 metals, its reflectance near 633 nm missed the measured one by 4 percentage points in the median, but by 19 to 28 in copper, TiN and AuAl₂, and in an earlier test by 38 in VN."}, "notes": ["The spectrum is that of independent particles, without local fields or spin–orbit coupling. The free electrons' damping isn't calculated, but taken as 0.1 eV. The transitions between bands are smeared by 0.1 eV, and their lifetimes, which would smooth peaks and dips, are left out.", "A reflectance is a flat surface's at normal incidence, and the colour is that of its mirror reflection in daylight. They and ε are means over polarisations. The film is free-standing and has that mean ε, and the sunlight is AM1.5G. The sphere is far smaller than the wavelength, and a value for a range is a mean over photon energy. The dip is the lowest clear local minimum from 390 to 750 nm, and its place is only rough.", "These are the figures of the magnetic order that is given, and can change much with that order. The plasma energy and colour can be far off if the moments are false.", "The lowest plasmon is taken as the first energy at which ε₁ rises through zero with an ε₂ under 2, or under 5 if that zero is sharp. The strongest peak of energy loss can lie far higher. Over 8 eV ε₁ often grazes zero, so the plasmon can be many eV wide, and another zero could have counted. Its energy hasn't been tested against measurement.", "The remaining notes are on the crystal's structure and ground state.", "r²SCAN can give a metal moments that are too large, or that the real one lacks, and can choose the wrong order."], "structure": {"cell": {"a": 4.812, "c": 7.763}, "sites": [["Nb", "4f", "1/3", "2/3", 0.0604], ["Ni", "6h", 0.8311, 0.6622, 0.25], ["Cu", "2a", 0, 0, 0]], "relaxed_in": "r²SCAN", "starting_structure": "a calculated one from the Alexandria database"}, "values": {"unscreened_plasma_energy_of_free_electrons_eV": 2.93, "least_unscreened_plasma_energy_over_polarisations_eV": 2.87, "polarisation_of_plasmon_and_onset": "none, as they are those of the mean ε", "lowest_plasmon_eV": 16.86, "interband_onset_eV": null, "reflectance_percent": {"450 nm": 57, "550 nm": 63, "633 nm": 67, "650 nm": 67}, "permittivity_at_633_nm": {"ε1": -11, "ε2": 30}, "dip_in_reflectance": {"wavelength_nm": 420, "reflectance_percent": 54}, "interband_ε2": {"0.5 eV": 113, "0.75 eV": 79, "1 eV": 64, "1.25 eV": 55, "1.5 eV": 44, "2 eV": 28, "3 eV": 18, "5 eV": 8.4}, "plasmonic_quality_−ε1/ε2_at_633_nm": 0.37, "colour_CIELAB": {"L*": 84, "a*": 0, "b*": 6, "C*": 6}, "sunlight_absorbed_by_an_opaque_piece_percent": 34, "daylight_through_a_10_nm_film_percent": 17, "width_of_hyperbolic_range_eV": 0.0, "absorption_of_a_small_sphere_in_water_um2_per_um3": {"400 to 700 nm": 12, "700 to 1350 nm": 2.9}, "mean_interband_ε2_from_800_to_2500_nm": 68}, "ground_state": {"method": "r²SCAN", "program": "dft", "energy_above_hull_meV_per_atom": 69, "magnetic_order": "ferromagnetic"}, "notes_on_the_results": {"notes": ["The free electrons' plasma energy is 2.93 eV (3.0 across c and 2.9 along c). The mean ε₁ first rises through zero at 0.31 eV, but with an ε₂ of 159 that is too damped to count as a plasmon. The lowest zero that is sharp, or has little loss, is the plasmon at 16.86 eV.", "The mean ε₂ of the transitions between bands is already over 1 at 0.3 eV, the lowest energy that is looked at, so no onset is given. A clear window, in which it stays under 1 just above the plasmon, is looked for only where the plasmon lies under 5 eV.", "The absorption of a small sphere of it in water has no strong, clear peak between 0.5 and 5 eV, but rises to 60 μm² per μm³ by 5 eV. The sphere's plasmon needs ε₁ near −3.5 and a small ε₂.", "From 0.59 eV to 1.57 eV, ε₁ is negative for one polarisation and positive for another, and that is the widest of several such stretches. But to count as hyperbolic it has to be larger in size than ε₂ in both, and no such range is 0.05 eV wide. Within that stretch it comes nearest at 1.28 eV, where ε is −13 + 56i across c and 9.2 + 50i along c."]}, "run_times": {"this_property": ["r²SCAN single point with independent-particle optics (12 atoms, 700 k-points, 203 bands, k·p interpolation between the k-points, spin-polarised): 2.0 min on 16 vCPUs (Intel Xeon)."]}}